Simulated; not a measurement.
{"formula": "CoFe2(AsO4)2(OH)2·4H2O", "space_group": "P2_1/c", "property": "effective masses", "method": {"name": "r²SCAN+U without spin–orbit coupling or phonons, as the bare bands' conductivity masses, averaged over each edge's carriers at 300 K", "program": "The DFT code and BoltzTraP2 26.3.1"}, "notes": ["A carrier's mass is the harmonic mean over directions.", "The distance to the next band is the least at one k-point, among the states within 0.1 eV of the edge.", "A density-of-states mass is that of one band with both spins which would hold as many carriers.", "The moments are held in their order, which a real crystal may have lost at 300 K. Another order, even of nearly the same energy, can halve or double a heavy mass.", "Values are capped at 50 mₑ. A heavier mass is only rough, and the interpolation's noise can make it far too light.", "These masses can depend strongly on the U, and with the same U two codes differed by a quarter in one of our tests. Real carriers in such a crystal may hop as small polarons, which are left out.", "Coordinates of k are in the reciprocal axes of the conventional cell.", "The remaining notes are on the crystal's structure and ground state.", "In our tests on oxides, the gap in r²SCAN with a U missed measured ones by 0.5 eV on average, and was about as often too wide as too narrow.", "r²SCAN+U can choose the wrong magnetic order, or give one to a crystal that really has none."], "caution": "Some of these results are doubtful; see the notes after them.", "values": {"electron_mass_mₑ": "over 50", "electron_masses_by_direction_mₑ": {"along b": "over 50", "at 4° from c": "over 50", "at 4° from the normal to the bc plane": "over 50"}, "electron_density_of_states_mass_mₑ": 26, "effective_density_of_conduction_states_at_300_K_per_cm3": 3.4e+21, "conduction_bottom_at": "zone-boundary point k = (0.5, 0, −0.5)", "distance_to_the_next_conduction_band_of_its_spin_eV": 0.0, "distance_to_the_conduction_bottom_of_the_other_spin_eV": 0.01, "hole_mass_mₑ": "over 50", "hole_masses_by_direction_mₑ": {"at 29° from c": "over 50", "at 4° from [101]": "over 50", "along b": "over 50"}, "hole_density_of_states_mass_mₑ": 19, "effective_density_of_valence_states_at_300_K_per_cm3": 2e+21, "valence_top_at": "zone-boundary point k = (0.5, 0, −0.5)", "distance_to_the_next_valence_band_of_its_spin_eV": 0.0, "distance_to_the_valence_top_of_the_other_spin_eV": 0.28}, "structure": {"cell": {"a": 10.297, "b": 9.607, "c": 5.582, "beta": 94.07}, "sites": [["Co", "2a", 0, 0, 0], ["Fe", "4e", 0.453, 0.1365, 0.3379], ["H", "4e", 0.0206, 0.745, 0.8206], ["H", "4e", 0.1266, 0.5514, 0.9504], ["H", "4e", 0.128, 0.2151, 0.2105], ["H", "4e", 0.2171, 0.5775, 0.7423], ["H", "4e", 0.4164, 0.6601, 0.5156], ["As", "4e", 0.2946, 0.0693, 0.8261], ["O", "4e", 0.0457, 0.1952, 0.1179], ["O", "4e", 0.1275, 0.5894, 0.7861], ["O", "4e", 0.147, 0.0035, 0.7564], ["O", "4e", 0.2927, 0.2452, 0.8194], ["O", "4e", 0.3531, 0.0072, 0.0985], ["O", "4e", 0.3995, 0.014, 0.6184], ["O", "4e", 0.4628, 0.7301, 0.4265]], "relaxed_in": "r²SCAN+U (U = 2.3 eV on Co and 2.5 eV on Fe)", "starting_structure": "a calculated one from the Materials Project"}, "ground_state": {"method": "r²SCAN+U", "program": "dft", "energy_above_hull_meV_per_atom": 0, "magnetic_order": "ferrimagnetic", "kind_of_order_is_decided_in_this_method": false}, "notes_on_the_results": {"notes": ["Electrons, whose edge lies at the zone-boundary point k = (0.5, 0, −0.5): 77 mₑ along b, 80 at 4° from c and 740 at 4° from the normal to the bc plane, with a harmonic mean of 110. Their density-of-states mass, that of one band with both spins which would hold as many carriers as all their valleys do, is 26.3 mₑ. At the edge's own wavevector, the next band of its spin lies 0.04 eV higher. Among the states within 0.1 eV of the edge, that vertical distance falls to zero. The other spin's edge lies about 0.01 eV higher.", "Holes, whose edge lies at the zone-boundary point k = (0.5, 0, −0.5): 60 mₑ at 29° from c, 110 at 4° from [101] and 200 along b, with a harmonic mean of 97. Their density-of-states mass, that of one band with both spins which would hold as many carriers as all their valleys do, is 18.5 mₑ. At the edge's own wavevector, the next band of its spin lies 0.01 eV lower. Among the states within 0.1 eV of the edge, that vertical distance falls to zero. The other spin's edge lies about 0.28 eV lower.", "The remaining notes are on the crystal's structure and ground state.", "Learned potentials relaxed some other structures of this formula and put them higher, and DFT didn't calculate them, so one may still be lower.", "The magnetic order is undecided, since the lowest states are too close to rank with confidence."], "on_the_method": {"known_error": "We have no test on magnets or on bands as narrow as its electrons' and holes', whose masses depend strongly on the functional and the U, and whose real carriers often hop as small polarons."}}, "run_times": {"this_property": ["r²SCAN+U single point with band energies, 7 runs (58 atoms, 84 k-points, spin-polarised): from 1.8 min (bands at 1 k-point) to 6.2 min (bands at 160 k-points) on 16 vCPUs (AMD EPYC), summing to 29 min.", "BoltzTraP2, band interpolation and Boltzmann transport (58 atoms, 18 bands, 45 irreducible k-points): 5 s on 4 vCPUs (AMD EPYC).", "Together these used 7.7 vCPU-hours."]}}